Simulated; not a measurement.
{"material": "Sb(0001) on ZrO₂(−111) (baddeleyite structure)", "family": "metal films on oxides and halides", "design": {"metal": "Sb(0001)", "substrate": "ZrO2(-111)"}, "interface": "Sb(0001) on ZrO₂(−111) (baddeleyite structure)", "metal_structure": "α-arsenic", "model": "A clean film on a clean face, at 0 K. It is strained to a common cell with at least six of its atoms to a layer, and never to a smaller one or a multiple of that, even where the two lattices match, so it usually meets the face at many different sites. The work of adhesion is the work to part them, or twice the metal's surface energy if that is less. The contact angle follows from it by the Young–Dupré equation.", "method": "r²SCAN+rVV10 with PAW at 450 eV, in the DFT code. The learned potential PET-MAD searched for the face's reconstruction and the film's placing, and DFT relaxed the lowest that it found, with the ceramic's lower half held and the film's outer layers rigid. There is no dipole correction. Each material's crystal and surface energy, and an insulator's band edges, were calculated once beforehand, and aren't among this design's timed runs.", "check_against_measurements": {"summary": "The work of adhesion was compared with published wetting, mostly read at second hand (Harding 1970, Ogino 1973, Li 1992, Gladkikh 2015, and others). Nearly all is of liquid drops, whose works were divided by 0.78, the median ratio of the liquids' measured tensions to the calculated surface energies. On 46 pairs, changes were 0.73 J/m² off, against 0.84 for predicting none, but changes of substrate alone were no better than predicting none, and Fe, Co and Ni on silica came out about 1 J/m² too low. So the least change is supported only for a change of metal. A single contact angle, fitted to all pairs, does better, at 0.60. Pairs that reacted in the laboratory were left out, though some are allowed here, such as Ti on MgO. The angle was not scored, and the height and the barrier are unchecked. Three pairs that were found later, on Y₂O₃ and BaTiO₃, were missed by 0.4 to 0.6 J/m², and leave those figures nearly as they are. Only 16 of the listed crystals were compared, so the rest are unchecked, as are films of Sb, Bi and compounds.", "properties": {"work of adhesion": {"bar": "missed, with an error in a change of 0.73 J/m² where at most 0.45 was allowed, and 73% of signs right where 80% were needed", "least_change_taken_as_resolved": "0.8 J/m²"}}, "failed": {"a work of adhesion's change between two substrates": "an error in a change of 0.68 J/m², against a bar of 0.45 and 0.60 for predicting no change"}}, "warnings": ["To fit the cell, the film is strained by over 7% in one direction, far more than a thick film would hold. The work to part is that strained film's, while the metal's surface energy, which sets the contact angle and caps the work of adhesion, is the unstrained one."], "work_of_adhesion_J_per_m2": 0.43, "work_to_part_J_per_m2": 0.43, "work_to_part_before_sides_relax_J_per_m2": 0.62, "work_to_part_by_PET_MAD_J_per_m2": 0.21, "given_back_as_sides_relax_J_per_m2": {"film": 0.05, "ceramic": 0.13}, "contact_angle_degrees": 64, "metal_surface_energy_J_per_m2": 0.3, "ceramic_surface_energy_mean_of_both_faces_J_per_m2": 1.38, "first_layer_above_highest_ceramic_atom_angstrom": 2.0, "first_layer_to_nearest_ceramic_atom": {"Sb–O": {"least_angstrom": 2.05, "mean_angstrom": 3.11, "film_atoms": 8, "film_atoms_near_the_least": 1, "near_means_within_angstrom": 0.35}, "Sb–Zr": {"least_angstrom": 3.13, "mean_angstrom": 3.49, "film_atoms": 8, "film_atoms_near_the_least": 3, "near_means_within_angstrom": 0.35}}, "in_the_top_angstrom_of_a_cell_of_the_bare_face": "4 O and 1 Zr", "area_angstrom2": 133.0, "film_principal_strains": [0.0743, -0.0456], "angle_as_laid_between_film_shortest_in_plane_bond_and_face_shortest_repeat_degrees": 21.1, "k_mesh": [4, 2, 1], "electron_barrier_with_HSE06_edges_eV": 1.52, "ceramic_HSE06_gap_on_its_mesh_eV": 5.23, "barrier_range_over_the_middle_atoms_eV": 0.87, "barrier_definition": "The bulk's HSE06 conduction edge, lined up on the electrostatic potential at the slab's middle atoms, less the slab's r²SCAN+rVV10 Fermi level. The range is the span of those atoms' line-ups. That span is between single sites of a thin, relaxed slab, and isn't the mean's error. In 173 test designs the innermost atoms alone moved the mean by at most about 0.25 eV.", "bulk_HSE06_and_r2SCAN_edges_seconds_on_16_CPUs": 103, "crystals": ["ZrO₂ is indexed in P21/c, with a = 5.131 Å, b = 5.232 Å, c = 5.290 Å, β = 99.2°, as DFT relaxed it.", "Sb is indexed in R-3m, with a = 4.328 Å, c = 11.344 Å, as DFT relaxed it. It started from the Crystallography Open Database's entry 9009655, which PET-MAD relaxed first."], "structure_relaxed_by_PET_MAD": {"cell_angstrom": [[3.255, 6.566, 0.0], [-17.009, 6.566, 0.0], [0.0, 0.0, 31.161]], "elements": ["O", "O", "O", "O", "O", "O", "O", "O", "O", "Zr", "Zr", "Zr", "O", "O", "O", "Zr", "Zr", "Zr", "Zr", "Zr", "Zr", "O", "O", "O", "Zr", "Zr", "Zr", "O", "O", "O", "O", "O", "O", "O", "O", "O", "O", "O", "O", "O", "O", "O", "O", "O", "O", "Zr", "Zr", "Zr", "O", "O", "O", "Zr", "Zr", "Zr", "Zr", "Zr", "Zr", "O", "O", "O", "Zr", "Zr", "Zr", "O", "O", "O", "O", "O", "O", "O", "O", "O", "O", "O", "O", "O", "O", "O", "O", "O", "O", "Zr", "Zr", "Zr", "O", "O", "O", "Zr", "Zr", "Zr", "Zr", "Zr", "Zr", "O", "O", "O", "Zr", "Zr", "Zr", "O", "O", "O", "O", "O", "O", "O", "O", "O", "Sb", "Sb", "Sb", "Sb", "Sb", "Sb", "Sb", "Sb", "Sb", "Sb", "Sb", "Sb", "Sb", "Sb", "Sb", "Sb", "Sb", "Sb", "Sb", "Sb", "Sb", "Sb", "Sb", "Sb", "Sb", "Sb", "Sb", "Sb", "Sb", "Sb", "Sb", "Sb", "Sb", "Sb", "Sb", "Sb", "Sb", "Sb", "Sb", "Sb", "Sb", "Sb", "Sb", "Sb", "Sb", "Sb", "Sb", "Sb"], "positions_angstrom": [[-8.527, 8.137, 5.5], [-1.772, 8.137, 5.5], [-15.281, 8.137, 5.5], [-5.552, 9.013, 5.938], [-2.052, 2.448, 5.938], [-12.307, 9.013, 5.938], [-10.285, 5.801, 6.017], [-3.531, 5.801, 6.017], [-13.785, 12.367, 6.017], [-3.543, 8.064, 6.373], [-0.044, 1.498, 6.373], [-10.298, 8.064, 6.373], [-6.641, 3.634, 6.358], [0.113, 3.634, 6.358], [-10.141, 10.199, 6.358], [-8.654, 4.407, 6.643], [-1.899, 4.407, 6.643], [-12.154, 10.973, 6.643], [-5.319, 5.115, 6.913], [1.436, 5.115, 6.913], [-12.073, 5.115, 6.913], [-7.284, 6.0, 6.698], [-0.53, 6.0, 6.698], [-14.039, 6.0, 6.698], [-7.156, 8.067, 6.938], [-3.656, 1.501, 6.938], [-13.91, 8.067, 6.938], [-7.359, 10.236, 7.44], [-3.859, 3.671, 7.44], [-14.114, 10.236, 7.44], [-5.155, 7.091, 7.634], [1.6, 7.091, 7.634], [-11.909, 7.091, 7.634], [-9.124, 8.015, 7.989], [-2.37, 8.015, 7.989], [-15.879, 8.015, 7.989], [-8.408, 4.09, 8.623], [-1.653, 4.09, 8.623], [-11.908, 10.656, 8.623], [-5.605, 4.805, 9.0], [1.15, 4.805, 9.0], [-12.359, 4.805, 9.0], [-6.884, 8.273, 9.226], [-3.384, 1.708, 9.226], [-13.639, 8.273, 9.226], [-7.13, 10.483, 9.546], [-3.63, 3.917, 9.546], [-13.884, 10.483, 9.546], [-10.166, 5.962, 9.634], [-3.412, 5.962, 9.634], [-13.666, 12.528, 9.634], [-5.38, 6.855, 9.808], [1.375, 6.855, 9.808], [-12.134, 6.855, 9.808], [-8.865, 7.52, 9.969], [-2.111, 7.52, 9.969], [-15.62, 7.52, 9.969], [-4.074, 8.438, 10.149], [-0.566, 1.865, 10.151], [-10.838, 8.426, 10.15], [-7.13, 3.919, 10.229], [-0.377, 3.913, 10.24], [-10.64, 10.463, 10.252], [-7.338, 6.112, 10.552], [-0.573, 6.113, 10.573], [-14.086, 6.105, 10.596], [-8.647, 9.578, 10.803], [-5.137, 3.004, 10.787], [-15.384, 9.567, 10.801], [-9.09, 3.773, 11.168], [-2.328, 3.749, 11.172], [-12.591, 10.3, 11.191], [-5.113, 6.389, 11.816], [1.649, 6.385, 11.823], [-11.884, 6.387, 11.859], [-9.098, 7.282, 12.141], [-2.331, 7.262, 12.165], [-15.825, 7.276, 12.159], [-6.876, 4.174, 12.35], [-0.11, 4.176, 12.359], [-10.381, 10.712, 12.395], [-7.073, 6.339, 12.798], [-0.36, 6.334, 12.8], [-13.918, 6.324, 12.782], [-6.934, 8.409, 12.969], [-3.465, 1.82, 13.024], [-13.713, 8.355, 13.117], [-8.901, 9.276, 12.885], [-5.423, 2.71, 12.841], [1.328, 2.72, 12.866], [-5.565, 9.98, 13.131], [-2.094, 3.408, 13.152], [-12.349, 9.956, 13.199], [-7.614, 10.772, 13.468], [-4.12, 4.199, 13.434], [-14.371, 10.763, 13.454], [-3.935, 6.319, 13.46], [2.818, 6.345, 13.437], [-10.604, 6.341, 13.38], [-3.982, 8.587, 13.709], [-0.495, 2.025, 13.7], [-10.715, 8.514, 13.758], [-8.707, 5.407, 13.804], [-1.909, 5.369, 13.855], [-12.185, 11.952, 13.832], [-5.776, 6.262, 14.306], [1.028, 6.314, 14.337], [-12.519, 6.192, 14.428], [-3.092, 2.479, 16.515], [0.52, 4.804, 16.398], [-7.3, 4.103, 16.506], [-3.626, 6.571, 16.612], [-11.912, 5.82, 16.356], [-7.904, 8.229, 16.432], [-16.143, 7.393, 16.568], [-12.391, 9.789, 16.478], [-0.971, 6.778, 17.904], [-0.628, 2.72, 18.109], [-5.281, 8.515, 17.956], [-4.718, 4.318, 18.003], [-9.737, 10.051, 17.784], [-8.757, 6.025, 17.997], [-13.948, 11.685, 17.97], [-13.516, 7.6, 17.951], [-2.439, 4.549, 20.37], [-1.94, 0.446, 20.37], [-6.692, 6.19, 20.37], [-6.193, 2.087, 20.37], [-10.944, 7.832, 20.37], [-10.445, 3.728, 20.37], [-15.196, 9.473, 20.37], [-14.697, 5.37, 20.37], [-3.524, 2.36, 21.88], [0.229, 4.823, 21.88], [-7.776, 4.002, 21.88], [-4.023, 6.464, 21.88], [-12.029, 5.643, 21.88], [-8.275, 8.105, 21.88], [-16.281, 7.285, 21.88], [-12.527, 9.747, 21.88], [-1.354, 6.738, 24.151], [-0.856, 2.634, 24.151], [-5.607, 8.379, 24.151], [-5.108, 4.276, 24.151], [-9.859, 10.02, 24.151], [-9.36, 5.917, 24.151], [-14.111, 11.662, 24.151], [-13.612, 7.558, 24.151], [-2.439, 4.549, 25.661], [-1.94, 0.446, 25.661], [-6.692, 6.19, 25.661], [-6.193, 2.087, 25.661], [-10.944, 7.832, 25.661], [-10.445, 3.728, 25.661], [-15.196, 9.473, 25.661], [-14.697, 5.37, 25.661]]}, "structure_relaxed_by_DFT": {"cell_angstrom": [[3.255, 6.566, 0.0], [-17.009, 6.566, 0.0], [0.0, 0.0, 31.161]], "elements": ["O", "O", "O", "O", "O", "O", "O", "O", "O", "Zr", "Zr", "Zr", "O", "O", "O", "Zr", "Zr", "Zr", "Zr", "Zr", "Zr", "O", "O", "O", "Zr", "Zr", "Zr", "O", "O", "O", "O", "O", "O", "O", "O", "O", "O", "O", "O", "O", "O", "O", "O", "O", "O", "Zr", "Zr", "Zr", "O", "O", "O", "Zr", "Zr", "Zr", "Zr", "Zr", "Zr", "O", "O", "O", "Zr", "Zr", "Zr", "O", "O", "O", "O", "O", "O", "O", "O", "O", "O", "O", "O", "O", "O", "O", "O", "O", "O", "Zr", "Zr", "Zr", "O", "O", "O", "Zr", "Zr", "Zr", "Zr", "Zr", "Zr", "O", "O", "O", "Zr", "Zr", "Zr", "O", "O", "O", "O", "O", "O", "O", "O", "O", "Sb", "Sb", "Sb", "Sb", "Sb", "Sb", "Sb", "Sb", "Sb", "Sb", "Sb", "Sb", "Sb", "Sb", "Sb", "Sb", "Sb", "Sb", "Sb", "Sb", "Sb", "Sb", "Sb", "Sb", "Sb", "Sb", "Sb", "Sb", "Sb", "Sb", "Sb", "Sb", "Sb", "Sb", "Sb", "Sb", "Sb", "Sb", "Sb", "Sb", "Sb", "Sb", "Sb", "Sb", "Sb", "Sb", "Sb", "Sb"], "positions_angstrom": [[-8.527, 8.137, 5.5], [-1.772, 8.137, 5.5], [-15.281, 8.137, 5.5], [-5.552, 9.013, 5.938], [-2.052, 2.448, 5.938], [-12.307, 9.013, 5.938], [-10.285, 5.801, 6.017], [-3.531, 5.801, 6.017], [-13.785, 12.367, 6.017], [-3.543, 8.064, 6.373], [-0.044, 1.498, 6.373], [-10.298, 8.064, 6.373], [-6.641, 3.634, 6.358], [0.113, 3.634, 6.358], [-10.141, 10.199, 6.358], [-8.654, 4.407, 6.643], [-1.899, 4.407, 6.643], [-12.154, 10.973, 6.643], [-5.319, 5.115, 6.913], [1.436, 5.115, 6.913], [-12.073, 5.115, 6.913], [-7.284, 6.0, 6.698], [-0.53, 6.0, 6.698], [-14.039, 6.0, 6.698], [-7.156, 8.067, 6.938], [-3.656, 1.501, 6.938], [-13.91, 8.067, 6.938], [-7.359, 10.236, 7.44], [-3.859, 3.671, 7.44], [-14.114, 10.236, 7.44], [-5.155, 7.091, 7.634], [1.6, 7.091, 7.634], [-11.909, 7.091, 7.634], [-9.124, 8.015, 7.989], [-2.37, 8.015, 7.989], [-15.879, 8.015, 7.989], [-8.408, 4.09, 8.623], [-1.653, 4.09, 8.623], [-11.908, 10.656, 8.623], [-5.605, 4.805, 9.0], [1.15, 4.805, 9.0], [-12.359, 4.805, 9.0], [-6.884, 8.273, 9.226], [-3.384, 1.708, 9.226], [-13.639, 8.273, 9.226], [-7.13, 10.483, 9.546], [-3.63, 3.917, 9.546], [-13.884, 10.483, 9.546], [-10.166, 5.962, 9.634], [-3.412, 5.962, 9.634], [-13.666, 12.528, 9.634], [-5.38, 6.855, 9.808], [1.375, 6.855, 9.808], [-12.134, 6.855, 9.808], [-8.865, 7.52, 9.969], [-2.111, 7.52, 9.969], [-15.62, 7.52, 9.969], [-4.083, 8.438, 10.141], [-0.573, 1.865, 10.139], [-10.845, 8.426, 10.138], [-7.134, 3.92, 10.234], [-0.383, 3.911, 10.246], [-10.64, 10.459, 10.258], [-7.35, 6.105, 10.527], [-0.58, 6.107, 10.55], [-14.095, 6.1, 10.575], [-8.652, 9.58, 10.789], [-5.144, 3.006, 10.776], [-15.391, 9.566, 10.792], [-9.093, 3.788, 11.152], [-2.334, 3.754, 11.156], [-12.596, 10.302, 11.168], [-5.118, 6.336, 11.778], [1.645, 6.354, 11.794], [-11.887, 6.357, 11.831], [-9.107, 7.282, 12.127], [-2.337, 7.262, 12.142], [-15.833, 7.272, 12.143], [-6.884, 4.156, 12.342], [-0.115, 4.165, 12.35], [-10.387, 10.69, 12.386], [-7.076, 6.331, 12.787], [-0.358, 6.329, 12.784], [-13.924, 6.312, 12.768], [-6.925, 8.408, 12.848], [-3.468, 1.82, 12.944], [-13.714, 8.35, 13.067], [-8.898, 9.268, 12.903], [-5.429, 2.708, 12.847], [1.326, 2.718, 12.878], [-5.569, 9.959, 13.127], [-2.093, 3.395, 13.158], [-12.347, 9.937, 13.192], [-7.614, 10.746, 13.497], [-4.126, 4.185, 13.433], [-14.37, 10.755, 13.436], [-3.93, 6.305, 13.426], [2.826, 6.332, 13.409], [-10.601, 6.34, 13.362], [-4.008, 8.552, 13.656], [-0.519, 2.007, 13.648], [-10.737, 8.494, 13.727], [-8.717, 5.4, 13.76], [-1.912, 5.368, 13.819], [-12.186, 11.938, 13.806], [-5.785, 6.278, 14.268], [1.023, 6.324, 14.297], [-12.552, 6.177, 14.374], [-3.006, 2.443, 16.393], [0.543, 4.732, 16.307], [-7.139, 4.088, 16.337], [-3.528, 6.582, 16.518], [-11.953, 5.74, 16.288], [-7.877, 8.232, 16.27], [-16.083, 7.374, 16.451], [-12.407, 9.73, 16.402], [-0.872, 6.75, 17.812], [-0.566, 2.677, 18.045], [-5.109, 8.543, 17.846], [-4.587, 4.31, 17.898], [-9.735, 9.944, 17.68], [-8.652, 5.986, 17.781], [-13.928, 11.663, 17.863], [-13.518, 7.544, 17.89], [-2.442, 4.541, 20.191], [-1.943, 0.437, 20.191], [-6.694, 6.182, 20.191], [-6.195, 2.079, 20.191], [-10.946, 7.824, 20.191], [-10.447, 3.72, 20.191], [-15.198, 9.465, 20.191], [-14.7, 5.361, 20.191], [-3.526, 2.352, 21.701], [0.227, 4.814, 21.701], [-7.779, 3.994, 21.701], [-4.025, 6.456, 21.701], [-12.031, 5.635, 21.701], [-8.278, 8.097, 21.701], [-16.283, 7.276, 21.701], [-12.53, 9.739, 21.701], [-1.357, 6.729, 23.972], [-0.858, 2.626, 23.972], [-5.609, 8.371, 23.972], [-5.11, 4.267, 23.972], [-9.861, 10.012, 23.972], [-9.362, 5.909, 23.972], [-14.114, 11.654, 23.972], [-13.615, 7.55, 23.972], [-2.442, 4.541, 25.482], [-1.943, 0.437, 25.482], [-6.694, 6.182, 25.482], [-6.195, 2.079, 25.482], [-10.946, 7.824, 25.482], [-10.447, 3.72, 25.482], [-15.198, 9.465, 25.482], [-14.7, 5.361, 25.482]]}, "run_times": ["search of a film's placings with PET-MAD (156 atoms): 136 s on 16 vCPUs (AMD EPYC).", "r²SCAN+rVV10 relaxation of a slab, 5 runs (48 to 156 atoms): 40 to 958 s each on 16 vCPUs (AMD EPYC).", "r²SCAN+rVV10 levels of a slab (156 atoms): 158 s on 16 vCPUs (AMD EPYC)."]}